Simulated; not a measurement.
{"formula": "ScZrRhCu", "space_group": "F-43m", "property": "orbital make-up of the electronic states", "method": {"name": "r²SCAN, with Löwdin's projections of the states", "program": "our DFT code", "known_error": "In our tests on 61 crystals, our DFT code and VASP agreed within 0.05 eV on a centre and 1 point on a share nine times in ten, but another choice of orbitals often changes a share by 10 to 60% of itself, and typically moves a centre by 0.1 eV, or by 0.3 for an early metal's d and 0.7 for a metal's p."}, "notes": ["Our DFT code projects the states on free atoms' orbitals, made orthogonal by Löwdin's method, and our own script averages over energy, so counts and shares are approximate.", "A shell's centre is the mean energy of the middle 80% of its filled states, over all its element's atoms, and its marks are the means around their 10% and 90% points. Its count includes its share of the bonds, so a formally empty shell has one too.", "Energies are from the Fermi level, and states are counted down to −12 eV, or −17 for Sc 3d and Zr 4d. A shell may have gaps between its marks, so its centre is a mean and needn't be a level. Weight in a distant band can pull a mark far out, and the centre too.", "Densities of states are of both spins, and are converged to about 5%, except beside narrow peaks and in dips. Those at the Fermi level are averaged over about 0.1 eV, so beside a steep edge they take in its tail.", "The rest of the states lies in shells that aren't named, such as most elements' outer s, or in no orbital, as between the atoms. Most metals' empty p shells aren't projected on, so their neighbours' counts and shares take in part of that weight.", "The d shell of Sc is wide enough to take in part of the neighbours' states, so its weight in the filled states and at the Fermi level can be too high."], "values": {"filled_shells": {"Sc 3d": {"electrons_per_atom": 1.8, "centre_eV": -2.39, "lower_mark_eV": -4.3, "upper_mark_eV": -0.3}, "Zr 4d": {"electrons_per_atom": 3.1, "centre_eV": -2.45, "lower_mark_eV": -4.4, "upper_mark_eV": -0.3}, "Rh 4d": {"electrons_per_atom": 8.3, "centre_eV": -3.03, "lower_mark_eV": -4.1, "upper_mark_eV": -1.8}, "Cu 3d": {"electrons_per_atom": 9.7, "centre_eV": -3.42, "lower_mark_eV": -4.1, "upper_mark_eV": -2.4}}, "states_at_the_fermi_level_per_eV_per_atom": 0.7, "mean_states_per_eV_per_atom_in_ranges_from_the_fermi_level": {"−1.5 to 0 eV": 0.54, "−0.3 to 0 eV": 0.69, "0 to 0.3 eV": 0.68, "0 to 1.5 eV": 1.06}, "shares_at_the_fermi_level_percent": {"Zr 4d": 43, "Sc 3d": 20, "Rh 4d": 12, "Cu 3d": 5, "the rest": 20}, "states_at_the_fermi_level_per_eV_per_atom_of_its_element": {"Sc 3d": 0.56, "Zr 4d": 1.2, "Rh 4d": 0.35, "Cu 3d": 0.15}}, "structure": {"cell": {"a": 6.503}, "sites": [["Sc", "4a", 0, 0, 0], ["Zr", "4b", 0.5, 0.5, 0.5], ["Rh", "4c", 0.25, 0.25, 0.25], ["Cu", "4d", 0.75, 0.75, 0.75]], "relaxed_in": "r²SCAN", "starting_structure": "a calculated one from the Alexandria database"}, "ground_state": {"method": "r²SCAN", "program": "our DFT code", "energy_above_hull_meV_per_atom": 58, "magnetic_order": "none"}, "notes_on_the_results": {"notes": ["Within 1.5 eV of the Fermi level the density of states, per eV and atom and averaged over about 0.1 eV, is highest (1.74) at +1.30 eV. Within 1.5 eV of the Fermi level it is lowest (0.28) at −1.25 eV."]}, "run_times": {"this_property": ["Our DFT code, r²SCAN single point with density of states (4 atoms, 10×10×10 k-mesh, 18×18×18 k-mesh for the density of states): 18 s on 4 vCPUs (AMD EPYC)."]}}